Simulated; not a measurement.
{"formula": "PbTiV2O8", "space_group": "Cc", "property": "relaxed structure and formation energy", "method": {"name": "r²SCAN", "program": "dft", "known_error": "On oxides and halides in our tests, it missed measured formation enthalpies by 0.07 eV per atom and volumes by 1% on average. Its competing phases and elements may have used any of our builds. Put on one zero, their energies agreed within 0.13 meV per atom in nine of ten, but about one magnetic run in fifty ended in another state."}, "notes": ["The values with spin–orbit coupling rest on a further run, with no atom moved. All the others leave it out. In our tests on four compounds of Pb, formation energies lay 0.12 eV per atom below measured enthalpies on average without the coupling, and 0.03 below with it.", "The hull is built from a list of measured and predicted phases of these elements, in the same method. Most of those were relaxed by a learned potential and then loosely by DFT, which in a few left the potential's cell as it was.", "In our tests the cohesive energies of 22 transition metals missed by 0.4 eV per atom on average, and a compound carries its elements' errors in proportion.", "Without spin–orbit coupling, which lowers free atoms of Tl, Pb, Bi and Po, the cohesive energy is too high.", "A label such as V1 counts that element's sites, in the structure's order.", "The formation energy is relative to fcc Pb, ω-Ti (lower in r²SCAN than its usual form), bcc V and O₂ molecules.", "Our list of phases has no other structure of this formula, so none was compared.", "In our tests on thirteen oxides of pentavalent V, the gap in r²SCAN was from 13% narrower than the measured one to 30% wider, and more often wider."], "values": {"formation_energy_eV_per_atom": -2.569, "energy_above_hull_meV_per_atom": 0, "cohesive_energy_eV_per_atom": 5.87, "band_gap_eV": 2.53, "gap_is_direct": false, "least_direct_gap_eV": 2.55, "density_g_per_cm3": 4.61, "volume_Å3_per_atom": 14.55, "magnetic_order": "none", "formation_energy_with_spin_orbit_eV_per_atom": -2.538, "band_gap_with_spin_orbit_eV": 2.5, "least_direct_gap_with_spin_orbit_eV": 2.52, "dimensions_of_bonding": 3, "is_polar": true, "nearest_neighbours_Å": {"V–O": 1.65, "Ti–O": 1.89, "Pb–O": 2.48}, "neighbours": {"Pb": "8 O at 2.48 to 3.04 Å", "Ti": "6 O at 1.89 to 1.99 Å [TiO₆ octahedron, angles 87 to 93°]", "V1 and V2": "4 O at 1.65 to 1.76 Å [VO₄ tetrahedron, angles 105 to 114°]", "O1": "1 V at 1.66 Å and 2 Pb at 2.48 and 3.00 Å", "O2, O3, O6 and O7": "1 V at 1.74 to 1.76 Å, 1 Ti at 1.95 to 1.99 Å (V–O–Ti 126 to 142°) and 1 Pb at 2.58 to 2.75 Å", "O4 and O5": "1 V at 1.68 to 1.70 Å and 1 Ti at 1.89 to 1.95 Å (V–O–Ti 150 to 153°)", "O8": "1 V at 1.65 Å and 1 Pb at 2.61 Å (V–O–Pb 101°)"}, "shortest_distances_of_other_pairs_Å": {"Ti–V": 3.32, "Pb–V": 3.34, "Pb–Ti": 3.59, "V–V": 3.93}, "lowest_mixture_of_other_formulas": [{"formula": "Pb2V2O7", "space_group": "P2_1/c", "share_of_atoms": 0.458, "formation_energy_eV_per_atom": -2.194, "structure_is_from": "the Materials Project"}, {"formula": "TiV2O7", "space_group": "Pa-3", "share_of_atoms": 0.417, "formation_energy_eV_per_atom": -2.75, "structure_is_from": "the Materials Project"}, {"formula": "TiO2", "space_group": "I4_1/amd", "share_of_atoms": 0.125, "formation_energy_eV_per_atom": -3.326, "structure_is_from": "the Materials Project"}], "energy_above_that_mixture_meV_per_atom": -1}, "structure": {"cell": {"a": 16.541, "b": 5.582, "c": 8.684, "beta": 119.44}, "sites": [["Pb", "4a", 0, 0.1725, 0], ["Ti", "4a", 0.247, 0.2508, 0.2207], ["V", "4a", 0.1392, 0.2701, 0.4823], ["V", "4a", 0.3542, 0.2319, 0.9609], ["O", "4a", 0.0345, 0.2275, 0.3094], ["O", "4a", 0.1384, 0.4546, 0.079], ["O", "4a", 0.1613, 0.0272, 0.6266], ["O", "4a", 0.2177, 0.2733, 0.4123], ["O", "4a", 0.2775, 0.227, 0.0387], ["O", "4a", 0.327, 0.4676, 0.8123], ["O", "4a", 0.3538, 0.048, 0.3704], ["O", "4a", 0.4606, 0.2877, 0.1206]], "relaxed_in": "r²SCAN", "before_relaxation": {"source": "a guess, made by putting other elements into another crystal's structure, and relaxing or resizing it with learned potentials", "space_group": "Cc", "cell": {"a": 16.698, "b": 5.615, "c": 8.738, "beta": 120.89}, "sites": [["Pb", "4a", 0, 0.1961, 0], ["Ti", "4a", 0.2491, 0.2487, 0.2343], ["V", "4a", 0.1394, 0.2658, 0.4863], ["V", "4a", 0.3591, 0.2375, 0.9843], ["O", "4a", 0.0327, 0.2338, 0.3077], ["O", "4a", 0.1416, 0.4626, 0.0888], ["O", "4a", 0.1606, 0.0188, 0.6265], ["O", "4a", 0.2197, 0.2657, 0.4221], ["O", "4a", 0.2797, 0.2353, 0.0531], ["O", "4a", 0.3343, 0.4805, 0.8406], ["O", "4a", 0.3556, 0.0379, 0.3844], ["O", "4a", 0.4668, 0.2791, 0.1537]]}}, "notes_on_the_results": {"notes": ["DFT reaches this structure both by itself and after a learned potential has taken the relaxation's first steps. No distortion of lower symmetry was looked for, except any that an order of spins or orbitals brings, so the crystal may be unstable against one.", "Through its 8 O, Pb shares edges with 2 Pb, 2 Ti and 2 V, and corners with 4 V. Through its 6 O, Ti shares edges with 2 Pb, and corners with 6 V. Through its 4 O, each V shares an edge with 1 Pb, and corners with 2 Pb and 3 Ti.", "The TiO₂ in the mixture lies 14 meV per atom below its usual form, which is in space group P4_2/mnm (COD 9001681).", "No moments survive from a start with parallel spins.", "The band gap is indirect, from a point near k = (0.22, 0, −0.33) to Γ. At their nearest, the two edges' k-points lie 0.24 Å⁻¹ apart. The least direct gap lies at Γ. Here k is in the reciprocal axes of the conventional cell."]}, "run_times": {"relaxation_and_ground_state": ["The learned potential PET-OMat, first guess at the structure, which DFT may not use (24 atoms): 9 s on 4 vCPUs (Intel Xeon).", "r²SCAN single point, 3 runs (24 atoms, 24 k-points): from 18 s to 48 s (spin-polarised) on 4 vCPUs (Intel Xeon), summing to 1.9 min.", "r²SCAN single point (24 atoms, 120 k-points): 24 s on 16 vCPUs (Intel Xeon).", "r²SCAN relaxation, 2 runs (24 atoms, 24 k-points): 9 s (8 steps) and 21 s (12 steps) on 16 vCPUs.", "r²SCAN single point with band energies (24 atoms, 24 k-points, bands at 67 k-points): 2.1 min on 16 vCPUs (Intel Xeon).", "r²SCAN single point with band energies, 2 runs (24 atoms, 24 k-points): 25 s (bands at 10 k-points) and 28 s (bands at 15 k-points) on 4 vCPUs (Intel Xeon).", "r²SCAN+SOC single point with band energies (24 atoms, 24 k-points, bands at 11 k-points): 23 s on 16 vCPUs (Intel Xeon).", "Together these used 66 vCPU-minutes."]}}